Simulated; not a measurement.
{"material": "amorphous SiO₂/largely crystalline HfO₂ with an oxide layer of 75% Ca and 25% Ti", "family": "dipole layers between amorphous silica and largely crystalline hafnia", "design": {"dopant": "Ti", "codopant": "Ca", "share": 75}, "added_cations_1e14_per_cm2": {"Ca": 5.44, "Ti": 1.81}, "method": "Learned potentials made this structure. NEP89 quenched the two films, and PET-MAD relaxed them, and then, with every mass set to 25 u, melted the middle of the stack at 5000 K, held it at 3200 K for 4.5 ps, cooled it to 1400 K in 9 ps and then to 100 K, and relaxed it. r²SCAN at 500 eV (PAW, Γ point, dipole correction) then relaxed it for up to 12 steps, towards 0.12 eV/Å. Atoms tagged 0 stayed where the potentials put them, and those tagged 2 moved as one body. The undoped stacks' and crystalline oxides' values were calculated beforehand in the DFT code, with the same PAW files. A threshold shift is the vacuum step of a blank, which is the same stack with a layer of HfO₂, less this stack's.", "check_against_measurements": "This method missed its check: for six elements, differences between mean shifts were 0.32 V off, where 0.25 was allowed and predicting no change gives 0.44. That supports a large change's direction, and not its size. The other quantities are unchecked. No measured shift was compared for Ca. Measured with Ti alone, in other stacks: about +0.25 V for 1 nm of its oxide (Maeng et al., Applied Physics Letters 96, 082905, 2010).", "limits": "There is no silicon channel, gate metal or fixed charge, and the layer was put at the interface by hand. The potentials have no explicit long-range electrostatics. PET-MAD's energies favour large dipoles more than r²SCAN's do, so it probably exaggerates differences between layers. The slab's free faces can set its gap. The melt's height is fixed by an assumed volume for each oxide, which the added thickness mostly repeats.", "note": "This is one small glass. Its step scatters from glass to glass by 0.6 to 1.2 V, depending on the layer, so only the mean of many is a prediction. A state's shares are as the DFT code divides it among the atoms, and another division would give other shares.", "zero_of_the_shifts": "The blank only adds HfO₂ to HfO₂, which should shift nothing, yet its vacuum step lies 0.26 ± 0.05 V from that of the stack with no layer, for an unknown cause. So the zero of these shifts is unsure by about that much, and those from the blank were mostly more negative than the measured ones.", "threshold_shift_of_all_cells_V": {"mean": -0.563, "standard_error": 0.072, "cells": 128, "mean_from_the_stack_with_no_layer": -0.298}, "r2SCAN": {"vacuum_step_hafnia_less_silica_eV": -0.791, "slab_gap_eV": 3.976, "highest_filled_state_shares": {"O": 0.93, "Si": 0.0, "Hf": 0.04, "Ca": 0.03, "Ti": 0.0}, "lowest_empty_state_shares": {"O": 0.2, "Si": 0.0, "Hf": 0.02, "Ca": 0.02, "Ti": 0.75}, "threshold_shift_V": -0.475, "largest_force_left_eV_per_angstrom": 0.102, "dopants": {"Ca": {"effective_coordination_number": 4.22, "oxygen_bond_angstrom": 2.336, "share_of_its_oxygens_on_Si": 0.41, "share_of_its_oxygens_on_Hf": 0.55}, "Ti": {"effective_coordination_number": 4.09, "oxygen_bond_angstrom": 1.847, "share_of_its_oxygens_on_Si": 0.25, "share_of_its_oxygens_on_Hf": 0.38}}, "Si_O_Si_bridges": 44, "oxygens_on_one_Si": 8, "O_O_bonds": 0}, "structure_from_the_learned_potentials": {"cell_angstrom": [10.5, 10.5, 29.0], "elements": "O O Si O O O O O O Si Si O Si Si Si O O O Si O O O Si O O O Si Si O O Si O O O Si O Si O O Si O O O O O Si O Si O Si Si O O Si Si Si O O O O O Si O O O O Si Si O O O O Hf O O Hf Hf O O Hf O O O Hf O O O O O O O O O Hf O O O Hf Hf O O Hf O Hf O O Hf O Hf O Hf O O O Hf O Hf Hf O O O O O Hf Hf O Hf Hf Hf Hf O O O O O O Hf O O O O Hf O O O O Ca Ti O O Ti O O Ca Ca O O Ca Ca O O Ca", "tags": "011110111000001011111011111000010110111000100010011000110110111011010101211221211111222112112222112221111222212121111222221121121111112211222222111111111111111111", "positions_angstrom": [[4.499, 5.243, 8.204], [1.826, 2.421, 9.952], [5.458, 3.173, 14.785], [7.934, 6.592, 15.299], [6.417, 6.056, 12.962], [5.368, 9.921, 8.034], [5.581, 4.375, 15.937], [9.059, 0.651, 9.928], [0.202, 6.705, 9.879], [0.792, 3.009, 8.854], [7.914, 2.068, 6.58], [8.447, 5.785, 8.713], [2.76, 0.124, 5.84], [0.438, 2.083, 6.07], [9.084, 6.825, 9.757], [2.792, 8.955, 5.426], [1.216, 5.618, 11.966], [8.859, 8.416, 9.347], [1.561, 6.641, 10.784], [8.261, 6.466, 11.11], [3.358, 9.607, 9.794], [0.823, 3.657, 5.685], [6.679, 6.71, 11.551], [6.151, 0.946, 10.029], [9.159, 9.371, 11.737], [6.613, 8.367, 11.611], [1.616, 1.88, 11.487], [3.788, 9.513, 8.227], [1.086, 4.467, 8.136], [6.609, 2.054, 5.575], [2.963, 7.455, 6.257], [2.887, 6.246, 9.96], [4.731, 3.863, 5.95], [7.869, 2.493, 11.329], [4.331, 5.51, 9.817], [4.02, 1.155, 5.421], [4.134, 3.345, 12.194], [0.643, 9.672, 9.836], [6.995, 0.302, 12.478], [8.201, 5.135, 7.256], [9.337, 1.757, 5.827], [6.716, 5.608, 6.687], [0.006, 1.954, 11.803], [8.079, 3.522, 7.284], [2.84, 0.066, 7.459], [6.01, 0.874, 8.449], [5.622, 6.348, 10.343], [5.057, 2.26, 6.107], [9.622, 5.495, 6.486], [9.3, 2.073, 10.686], [6.554, 1.518, 11.482], [3.342, 8.028, 7.734], [1.396, 0.926, 5.379], [5.08, 5.308, 6.675], [2.02, 9.547, 10.687], [7.652, 9.314, 12.374], [7.493, 1.018, 7.77], [2.038, 0.308, 11.722], [4.528, 3.95, 13.636], [1.676, 6.366, 6.274], [4.241, 4.23, 10.837], [8.75, 7.875, 14.881], [9.849, 3.148, 9.612], [4.261, 6.503, 5.876], [1.88, 8.123, 11.454], [6.929, 2.744, 14.293], [0.707, 5.04, 6.623], [9.561, 9.635, 10.159], [0.707, 1.94, 7.652], [2.619, 2.758, 12.38], [5.08, 1.998, 7.72], [5.189, 2.129, 12.017], [9.03, 4.746, 22.082], [5.475, 7.616, 19.622], [0.398, 7.586, 17.733], [3.778, 2.16, 23.187], [7.278, 2.16, 23.189], [6.867, 2.657, 18.429], [5.527, 6.109, 23.562], [1.996, 9.004, 18.028], [2.054, 10.22, 19.885], [3.644, 5.15, 17.971], [7.308, 5.145, 17.952], [9.063, 8.906, 18.082], [0.274, 8.883, 21.806], [9.031, 3.304, 23.611], [3.778, 8.882, 21.803], [0.22, 10.161, 18.037], [2.006, 2.235, 19.881], [3.782, 6.16, 21.603], [7.326, 10.387, 17.766], [0.712, 2.246, 17.732], [7.272, 8.881, 21.804], [9.022, 9.995, 22.089], [7.276, 6.162, 21.603], [9.023, 0.86, 23.561], [9.093, 7.528, 19.618], [0.294, 6.369, 19.468], [5.526, 9.999, 22.092], [7.282, 3.632, 21.795], [2.027, 3.302, 23.605], [0.315, 1.082, 19.433], [5.552, 0.068, 19.878], [5.478, 4.061, 17.975], [8.991, 5.034, 19.96], [0.278, 6.163, 21.602], [5.53, 4.748, 22.08], [5.526, 0.864, 23.568], [0.275, 7.406, 23.192], [8.986, 10.208, 19.901], [3.776, 7.406, 23.192], [5.61, 8.94, 15.935], [9.022, 8.55, 23.616], [5.505, 5.016, 19.862], [8.853, 3.812, 18.249], [2.042, 9.48, 16.105], [7.263, 6.502, 19.473], [0.276, 2.159, 23.186], [2.026, 6.107, 23.558], [3.78, 3.631, 21.793], [2.026, 0.86, 23.559], [0.274, 0.912, 21.602], [7.266, 7.854, 17.93], [7.395, 0.985, 19.435], [7.272, 7.406, 23.193], [2.312, 6.529, 14.444], [2.105, 3.653, 18.423], [2.026, 9.994, 22.087], [5.483, 8.962, 17.868], [3.761, 6.51, 19.5], [3.77, 10.348, 17.927], [9.124, 2.231, 19.486], [2.037, 5.011, 19.988], [4.01, 2.594, 18.308], [3.784, 0.912, 21.604], [2.026, 8.549, 23.614], [3.68, 1.01, 19.542], [0.294, 4.856, 18.067], [7.273, 0.912, 21.605], [0.278, 3.632, 21.791], [5.523, 8.553, 23.621], [2.03, 4.746, 22.08], [9.026, 6.109, 23.56], [5.529, 3.306, 23.606], [2.132, 3.722, 16.316], [10.133, 7.542, 14.048], [0.491, 9.798, 14.718], [0.46, 3.056, 15.835], [9.174, 8.979, 15.997], [0.816, 1.562, 14.983], [0.832, 6.065, 13.709], [4.834, 1.793, 15.358], [2.013, 7.529, 19.666], [2.06, 6.116, 16.535], [2.9, 1.144, 16.096], [0.141, 4.615, 14.581], [3.702, 7.733, 17.738], [8.255, 4.495, 14.531], [5.694, 6.784, 14.961], [7.819, 8.893, 13.92], [9.124, 3.303, 16.336], [6.692, 0.38, 15.3]]}, "structure_after_r2SCAN": {"cell_angstrom": [10.5, 10.5, 29.0], "elements": "O O Si O O O O O O Si Si O Si Si Si O O O Si O O O Si O O O Si Si O O Si O O O Si O Si O O Si O O O O O Si O Si O Si Si O O Si Si Si O O O O O Si O O O O Si Si O O O O Hf O O Hf Hf O O Hf O O O Hf O O O O O O O O O Hf O O O Hf Hf O O Hf O Hf O O Hf O Hf O Hf O O O Hf O Hf Hf O O O O O Hf Hf O Hf Hf Hf Hf O O O O O O Hf O O O O Hf O O O O Ca Ti O O Ti O O Ca Ca O O Ca Ca O O Ca", "tags": "011110111000001011111011111000010110111000100010011000110110111011010101211221211111222112112222112221111222212121111222221121121111112211222222111111111111111111", "positions_angstrom": [[4.499, 5.243, 8.204], [1.839, 2.434, 9.941], [5.553, 3.332, 14.794], [7.981, 6.791, 15.328], [6.338, 6.244, 12.972], [5.368, 9.921, 8.034], [5.697, 4.556, 15.922], [9.079, 0.683, 9.922], [0.171, 6.704, 9.908], [0.792, 3.009, 8.854], [7.914, 2.068, 6.58], [8.447, 5.785, 8.713], [2.76, 0.124, 5.84], [0.438, 2.083, 6.07], [9.058, 6.848, 9.756], [2.792, 8.955, 5.426], [1.235, 5.675, 12.015], [8.865, 8.438, 9.319], [1.544, 6.659, 10.792], [8.204, 6.525, 11.098], [3.359, 9.616, 9.79], [0.823, 3.657, 5.685], [6.631, 6.827, 11.537], [6.146, 0.974, 10.025], [9.179, 9.396, 11.713], [6.62, 8.487, 11.571], [1.636, 1.913, 11.481], [3.788, 9.513, 8.227], [1.086, 4.467, 8.136], [6.609, 2.054, 5.575], [2.963, 7.455, 6.257], [2.853, 6.259, 9.939], [4.731, 3.863, 5.95], [7.877, 2.559, 11.278], [4.315, 5.558, 9.815], [4.02, 1.155, 5.421], [4.157, 3.402, 12.207], [0.651, 9.688, 9.801], [7.052, 0.396, 12.462], [8.201, 5.135, 7.256], [9.337, 1.757, 5.827], [6.716, 5.608, 6.687], [0.022, 1.997, 11.799], [8.079, 3.522, 7.284], [2.84, 0.066, 7.459], [6.01, 0.874, 8.449], [5.576, 6.449, 10.327], [5.057, 2.26, 6.107], [9.622, 5.495, 6.486], [9.313, 2.108, 10.682], [6.573, 1.585, 11.46], [3.342, 8.028, 7.734], [1.396, 0.926, 5.379], [5.08, 5.308, 6.675], [2.013, 9.568, 10.674], [7.676, 9.4, 12.357], [7.493, 1.018, 7.77], [2.034, 0.335, 11.701], [4.547, 4.008, 13.648], [1.676, 6.366, 6.274], [4.253, 4.292, 10.852], [8.8, 8.068, 14.906], [9.857, 3.174, 9.601], [4.261, 6.503, 5.876], [1.87, 8.149, 11.441], [7.019, 2.921, 14.276], [0.707, 5.04, 6.623], [9.569, 9.658, 10.136], [0.707, 1.94, 7.652], [2.648, 2.784, 12.371], [5.08, 1.998, 7.72], [5.217, 2.193, 12.014], [9.126, 5.031, 22.112], [5.559, 7.877, 19.662], [0.494, 7.831, 17.75], [3.874, 2.444, 23.218], [7.374, 2.445, 23.22], [6.966, 2.923, 18.472], [5.623, 6.393, 23.593], [2.09, 9.251, 18.066], [2.147, 10.482, 19.908], [3.746, 5.4, 17.975], [7.397, 5.41, 17.97], [9.142, 9.167, 18.116], [0.37, 9.167, 21.836], [9.127, 3.588, 23.642], [3.874, 9.166, 21.834], [0.308, 10.413, 18.052], [2.101, 2.491, 19.922], [3.878, 6.445, 21.634], [7.426, 10.655, 17.79], [0.833, 2.484, 17.774], [7.368, 9.165, 21.835], [9.119, 10.279, 22.12], [7.372, 6.446, 21.634], [9.12, 1.145, 23.592], [9.194, 7.792, 19.64], [0.389, 6.628, 19.493], [5.622, 10.283, 22.123], [7.379, 3.916, 21.826], [2.123, 3.586, 23.636], [0.412, 1.33, 19.461], [5.648, 0.33, 19.907], [5.575, 4.316, 17.986], [9.082, 5.304, 19.988], [0.374, 6.447, 21.633], [5.627, 5.033, 22.111], [5.623, 1.148, 23.599], [0.371, 7.69, 23.223], [9.077, 10.472, 19.924], [3.873, 7.691, 23.222], [5.703, 9.162, 15.996], [9.118, 8.834, 23.647], [5.598, 5.274, 19.88], [8.928, 4.068, 18.305], [2.152, 9.7, 16.135], [7.352, 6.761, 19.504], [0.372, 2.443, 23.216], [2.122, 6.391, 23.589], [3.876, 3.915, 21.824], [2.122, 1.144, 23.59], [0.37, 1.196, 21.633], [7.355, 8.115, 17.982], [7.49, 1.249, 19.465], [7.369, 7.69, 23.224], [2.378, 6.734, 14.453], [2.216, 3.901, 18.468], [2.122, 10.278, 22.118], [5.563, 9.214, 17.922], [3.855, 6.757, 19.525], [3.86, 10.604, 17.961], [9.226, 2.485, 19.517], [2.147, 5.274, 20.012], [4.13, 2.858, 18.373], [3.88, 1.196, 21.635], [2.122, 8.834, 23.645], [3.776, 1.267, 19.577], [0.396, 5.101, 18.104], [7.37, 1.196, 21.636], [0.374, 3.916, 21.822], [5.619, 8.837, 23.652], [2.126, 5.03, 22.111], [9.123, 6.393, 23.591], [5.625, 3.59, 23.637], [2.233, 3.945, 16.349], [10.203, 7.745, 14.108], [0.554, 10.017, 14.822], [0.558, 3.276, 15.9], [9.187, 9.21, 16.006], [0.902, 1.777, 15.038], [0.892, 6.258, 13.741], [4.974, 1.962, 15.434], [2.104, 7.788, 19.698], [2.119, 6.353, 16.555], [3.009, 1.366, 16.132], [0.208, 4.859, 14.669], [3.795, 7.98, 17.776], [8.307, 4.676, 14.648], [5.739, 7.031, 14.982], [7.84, 9.012, 13.912], [9.219, 3.52, 16.41], [6.824, 0.557, 15.361]]}, "run_times": ["melt and quench of 2 cells with the learned potential PET-MAD, 64 runs (162 atoms): 3,599 to 6,695 s each on 4 vCPUs (AMD EPYC, Intel Xeon).", "r²SCAN relaxation, 128 runs (162 atoms): 122 to 796 s each on 16 vCPUs (AMD EPYC, Intel Xeon).", "HSE06 single point, 4 runs (162 atoms): 448 to 781 s each on 16 vCPUs (AMD EPYC, Intel Xeon)."]}